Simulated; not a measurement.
{"formula": "Ca2Mg3Cu2", "space_group": "Cmmm", "property": "relaxed structure and formation energy", "method": {"name": "r²SCAN", "program": "dft", "known_error": "On alloys and other crystals with few anions or none in our tests, it missed measured formation enthalpies by 0.05 eV per atom and volumes by 1.5% on average. Its competing phases and elements may have used any of our builds. Put on one zero, their energies agreed within 0.13 meV per atom in nine of ten, but about one magnetic run in fifty ended in another state."}, "notes": ["A learned potential took the relaxation's first steps, and DFT finished it. No distortion of lower symmetry was looked for, except any that an order of spins or orbitals brings, so the crystal may be unstable against one.", "The hull is built from a list of measured and predicted phases of these elements, in the same method. Most of those were relaxed by a learned potential and then loosely by DFT, which in a few left the potential's cell as it was.", "In our tests the cohesive energies of 22 transition metals missed by 0.4 eV per atom on average, and a compound carries its elements' errors in proportion.", "The states at the Fermi level are averaged over about 0.1 eV.", "A label such as Mg1 counts that element's sites, in the structure's order.", "The formation energy is relative to fcc Ca, hcp Mg and fcc Cu."], "values": {"formation_energy_eV_per_atom": -0.056, "energy_above_hull_meV_per_atom": 69, "cohesive_energy_eV_per_atom": 2.5, "band_gap_eV": 0.0, "states_at_fermi_level_per_eV_per_atom": 0.49, "unenhanced_sommerfeld_coefficient_mJ_per_K2_per_mol_of_atoms": 1.14, "density_g_per_cm3": 2.84, "volume_Å3_per_atom": 23.39, "magnetic_order": "none", "dimensions_of_bonding": 3, "is_polar": false, "nearest_neighbours_Å": {"Cu–Cu": 2.48, "Ca–Cu": 2.94, "Mg–Cu": 2.99, "Mg–Mg": 3.22}, "neighbours": {"Ca": "6 Cu (4 at 2.94 and 2 at 3.02 Å) and 5 Mg (4 at 3.43 and 1 at 3.65 Å)", "Mg1": "8 Mg at 3.22 Å and 2 Ca at 3.65 Å", "Mg2": "1 Cu at 2.99 Å, 5 Mg (4 at 3.22 and 1 at 3.27 Å) and 4 Ca at 3.43 Å", "Cu": "2 Cu at 2.48 Å (112° apart), 6 Ca (4 at 2.94 and 2 at 3.02 Å) and 1 Mg at 2.99 Å"}, "shortest_distances_of_other_pairs_Å": {"Ca–Ca": 3.75}, "lowest_mixture_of_other_formulas": [{"formula": "CaMg2", "space_group": "P6_3/mmc", "share_of_atoms": 0.643, "formation_energy_eV_per_atom": -0.131, "structure_is_from": "the Materials Project"}, {"formula": "CaCu5", "space_group": "P6/mmm", "share_of_atoms": 0.321, "formation_energy_eV_per_atom": -0.115, "structure_is_from": "the Materials Project"}, {"formula": "CaCu", "space_group": "P2_1/m", "share_of_atoms": 0.036, "formation_energy_eV_per_atom": -0.108, "structure_is_from": "the Materials Project"}], "energy_above_that_mixture_meV_per_atom": 69}, "structure": {"cell": {"a": 4.103, "b": 21.279, "c": 3.751}, "sites": [["Ca", "4i", 0, 0.1716, 0], ["Mg", "2a", 0, 0, 0], ["Mg", "4j", 0, 0.4232, 0.5], ["Cu", "4j", 0, 0.2828, 0.5]], "relaxed_in": "r²SCAN", "before_relaxation": {"source": "a calculated one from the Alexandria database", "space_group": "Cmmm", "cell": {"a": 4.169, "b": 20.754, "c": 3.857}, "sites": [["Ca", "4i", 0, 0.1708, 0], ["Mg", "2a", 0, 0, 0], ["Mg", "4j", 0, 0.4237, 0.5], ["Cu", "4j", 0, 0.2846, 0.5]]}}, "notes_on_the_results": {"notes": ["Another structure of this formula, one from Alexandria in space group C2/m, lies 52 meV per atom below the crystal. That structure has a formation energy of −0.108 eV per atom and 22.7 Å³ per atom, and is listed with 7 atoms in its primitive cell. On its own mesh of k-points, that structure's gap is zero in r²SCAN.", "No moments survive from a start with parallel spins."]}, "run_times": {"relaxation_and_ground_state": ["The learned potential PET-MAD, first guess at the structure, which DFT may not use (7 atoms): 15 s on 4 vCPUs (AMD EPYC).", "r²SCAN single point, 4 runs (7 atoms): from 8 s (200 k-points, light settings) to 23 s (200 k-points, spin-polarised, light settings) on 4 vCPUs (Intel Xeon), summing to 57 s.", "r²SCAN relaxation, 2 runs (7 atoms, 5 steps): 10 s (270 k-points) and 17 s (560 k-points) on 16 vCPUs (Intel Xeon).", "r²SCAN single point with band energies (7 atoms, 288 k-points, bands at 239 k-points): 21 s on 16 vCPUs (Intel Xeon).", "Together these used 18 vCPU-minutes."]}}